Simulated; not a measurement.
{"material": "Tl(0001) on YSi(010) (CrB structure)", "family": "metal films on silicides and a germanide", "design": {"metal": "Tl(0001)", "substrate": "YSi(010)"}, "interface": "Tl(0001) on YSi(010) (CrB structure)", "metal_structure": "hcp", "model": "A clean film on a clean face, at 0 K. It is strained to a common cell with at least six of its atoms to a layer, and never to a smaller one or a multiple of that, even where the two lattices match, so it usually meets the face at many different sites. The work of adhesion is the work to part them, or twice the metal's surface energy if that is less. The contact angle follows from it by the Young–Dupré equation.", "method": "r²SCAN+rVV10 with PAW at 450 eV, in the DFT code. The learned potential PET-MAD searched for the face's reconstruction and the film's placing, and DFT relaxed the lowest that it found, with the ceramic's lower half held and the film's outer layers rigid. There is no dipole correction. Each material's crystal and surface energy, and an insulator's band edges, were calculated once beforehand, and aren't among this design's timed runs.", "check_against_measurements": {"summary": "No measurement of wetting was found for these crystals, so the values are unchecked. On insulating oxides and halides, the same method's changes were 0.73 J/m² off, against 0.84 for predicting none.", "properties": {}}, "work_of_adhesion_J_per_m2": 0.94, "work_to_part_J_per_m2": 1.3, "work_to_part_before_sides_relax_J_per_m2": 1.45, "work_to_part_by_PET_MAD_J_per_m2": 1.12, "given_back_as_sides_relax_J_per_m2": {"film": 0.08, "ceramic": 0.06}, "contact_angle_degrees": 0, "metal_surface_energy_J_per_m2": 0.47, "ceramic_surface_energy_mean_of_both_faces_J_per_m2": 1.23, "first_layer_above_highest_ceramic_atom_angstrom": 2.62, "first_layer_to_nearest_ceramic_atom": {"Tl–Y": {"least_angstrom": 3.12, "mean_angstrom": 3.23, "film_atoms": 11, "film_atoms_near_the_least": 11, "near_means_within_angstrom": 0.35}, "Tl–Si": {"least_angstrom": 3.17, "mean_angstrom": 3.71, "film_atoms": 11, "film_atoms_near_the_least": 6, "near_means_within_angstrom": 0.35}}, "in_the_top_angstrom_of_a_cell_of_the_bare_face": "1 Y and 1 Si", "area_angstrom2": 114.7, "film_principal_strains": [0.0158, -0.0262], "angle_as_laid_between_film_shortest_in_plane_bond_and_face_shortest_repeat_degrees": 26.4, "k_mesh": [3, 2, 1], "crystals": ["YSi is indexed in Cmcm, with a = 4.275 Å, b = 10.536 Å, c = 3.833 Å, as DFT relaxed it. It started from the Materials Project's entry mp-9972, which PET-MAD relaxed first."], "structure_relaxed_by_PET_MAD": {"cell_angstrom": [[-8.55, 3.833, 0.0], [-4.275, -11.499, 0.0], [0.0, 0.0, 30.344]], "elements": ["Y", "Y", "Y", "Y", "Y", "Y", "Y", "Si", "Si", "Si", "Si", "Si", "Si", "Si", "Si", "Si", "Si", "Si", "Si", "Si", "Si", "Y", "Y", "Y", "Y", "Y", "Y", "Y", "Y", "Y", "Y", "Y", "Y", "Y", "Y", "Si", "Si", "Si", "Si", "Si", "Si", "Si", "Si", "Si", "Si", "Si", "Si", "Si", "Si", "Y", "Y", "Y", "Y", "Y", "Y", "Y", "Tl", "Tl", "Tl", "Tl", "Tl", "Tl", "Tl", "Tl", "Tl", "Tl", "Tl", "Tl", "Tl", "Tl", "Tl", "Tl", "Tl", "Tl", "Tl", "Tl", "Tl", "Tl", "Tl", "Tl", "Tl", "Tl", "Tl", "Tl", "Tl", "Tl", "Tl", "Tl", "Tl", "Tl", "Tl", "Tl", "Tl", "Tl", "Tl", "Tl", "Tl", "Tl", "Tl", "Tl"], "positions_angstrom": [[-4.275, -4.792, 5.5], [-8.55, -4.792, 5.5], [-4.275, -0.958, 5.5], [-8.55, -0.958, 5.5], [-4.275, -8.625, 5.5], [-8.55, -8.625, 5.5], [-8.55, 2.875, 5.5], [-6.413, -6.708, 6.094], [-10.688, -6.708, 6.094], [-6.413, -2.875, 6.094], [-10.688, -2.875, 6.094], [-2.138, 0.958, 6.094], [-6.413, 0.958, 6.094], [-2.138, -2.875, 6.094], [-6.413, -4.791, 7.699], [-10.688, -4.791, 7.699], [-6.413, -0.958, 7.699], [-2.138, -4.791, 7.699], [-6.413, -8.624, 7.699], [-10.688, -8.624, 7.699], [-2.138, -0.958, 7.699], [-4.275, -6.708, 8.384], [-8.55, -6.708, 8.384], [-4.275, -2.875, 8.384], [-8.55, -2.875, 8.384], [-4.275, -10.541, 8.384], [-4.275, 0.958, 8.384], [-8.55, 0.958, 8.384], [-6.417, -4.796, 10.696], [-10.69, -4.798, 10.712], [-6.407, -0.957, 10.711], [-2.134, -4.794, 10.695], [-6.417, -8.627, 10.718], [-6.411, 2.87, 10.722], [-2.132, -0.961, 10.719], [-4.276, -6.72, 11.38], [-8.557, -6.716, 11.406], [-4.276, -2.868, 11.379], [-8.55, -2.877, 11.389], [-4.28, -10.547, 11.396], [-4.268, 0.96, 11.4], [-8.547, 0.961, 11.404], [-4.275, -4.793, 12.898], [-8.561, -4.785, 12.945], [-4.265, -0.963, 12.962], [-8.54, -0.97, 12.946], [-4.282, -8.629, 12.958], [-8.549, -8.624, 12.98], [-8.548, 2.87, 12.976], [-6.398, -6.651, 13.693], [-10.702, -6.692, 13.741], [-6.4, -2.906, 13.7], [-10.7, -2.846, 13.7], [-2.136, 0.956, 13.755], [-6.396, 0.928, 13.726], [-2.152, -2.936, 13.693], [-4.2, -1.568, 16.0], [-8.908, 2.134, 15.994], [-5.685, 1.281, 16.823], [-5.862, -4.682, 16.5], [-2.641, -4.841, 16.495], [-7.968, -1.238, 16.062], [-8.104, -7.779, 16.091], [-4.313, -7.969, 15.99], [-9.066, -4.458, 16.041], [-6.37, -10.492, 16.93], [-11.353, -6.91, 16.869], [-5.607, -0.746, 19.265], [-2.188, -1.142, 19.254], [-7.32, 2.505, 19.361], [-7.556, -3.384, 19.169], [-4.097, -3.819, 19.27], [-9.081, -0.304, 19.146], [-9.396, -6.123, 19.265], [-6.006, -6.634, 19.106], [-11.013, -3.105, 19.084], [-8.073, -9.262, 19.384], [-4.472, -9.586, 19.4], [-4.085, -1.598, 22.086], [-9.137, 1.887, 22.086], [-5.639, 1.538, 22.086], [-6.028, -4.386, 22.086], [-2.53, -4.734, 22.086], [-7.582, -1.249, 22.086], [-7.971, -7.173, 22.086], [-4.473, -7.522, 22.086], [-9.526, -4.037, 22.086], [-6.417, -10.309, 22.086], [-11.469, -6.825, 22.086], [-5.769, -0.436, 24.844], [-2.271, -0.785, 24.844], [-7.323, 2.7, 24.844], [-7.712, -3.224, 24.844], [-4.214, -3.572, 24.844], [-9.267, -0.088, 24.844], [-9.655, -6.012, 24.844], [-6.158, -6.36, 24.844], [-11.21, -2.876, 24.844], [-8.101, -9.148, 24.844], [-4.603, -9.496, 24.844]]}, "structure_relaxed_by_DFT": {"cell_angstrom": [[-8.55, 3.833, 0.0], [-4.275, -11.499, 0.0], [0.0, 0.0, 30.344]], "elements": ["Y", "Y", "Y", "Y", "Y", "Y", "Y", "Si", "Si", "Si", "Si", "Si", "Si", "Si", "Si", "Si", "Si", "Si", "Si", "Si", "Si", "Y", "Y", "Y", "Y", "Y", "Y", "Y", "Y", "Y", "Y", "Y", "Y", "Y", "Y", "Si", "Si", "Si", "Si", "Si", "Si", "Si", "Si", "Si", "Si", "Si", "Si", "Si", "Si", "Y", "Y", "Y", "Y", "Y", "Y", "Y", "Tl", "Tl", "Tl", "Tl", "Tl", "Tl", "Tl", "Tl", "Tl", "Tl", "Tl", "Tl", "Tl", "Tl", "Tl", "Tl", "Tl", "Tl", "Tl", "Tl", "Tl", "Tl", "Tl", "Tl", "Tl", "Tl", "Tl", "Tl", "Tl", "Tl", "Tl", "Tl", "Tl", "Tl", "Tl", "Tl", "Tl", "Tl", "Tl", "Tl", "Tl", "Tl", "Tl", "Tl"], "positions_angstrom": [[-4.275, -4.792, 5.5], [-8.55, -4.792, 5.5], [-4.275, -0.958, 5.5], [-8.55, -0.958, 5.5], [-4.275, -8.625, 5.5], [-8.55, -8.625, 5.5], [-8.55, 2.875, 5.5], [-6.413, -6.708, 6.094], [-10.688, -6.708, 6.094], [-6.413, -2.875, 6.094], [-10.688, -2.875, 6.094], [-2.138, 0.958, 6.094], [-6.413, 0.958, 6.094], [-2.138, -2.875, 6.094], [-6.413, -4.791, 7.699], [-10.688, -4.791, 7.699], [-6.413, -0.958, 7.699], [-2.138, -4.791, 7.699], [-6.413, -8.624, 7.699], [-10.688, -8.624, 7.699], [-2.138, -0.958, 7.699], [-4.275, -6.708, 8.384], [-8.55, -6.708, 8.384], [-4.275, -2.875, 8.384], [-8.55, -2.875, 8.384], [-4.275, -10.541, 8.384], [-4.275, 0.958, 8.384], [-8.55, 0.958, 8.384], [-6.415, -4.786, 10.715], [-10.687, -4.788, 10.726], [-6.418, -0.959, 10.726], [-2.139, -4.788, 10.713], [-6.413, -8.62, 10.728], [-6.413, 2.879, 10.729], [-2.138, -0.958, 10.73], [-4.274, -6.704, 11.396], [-8.551, -6.709, 11.406], [-4.278, -2.872, 11.397], [-8.554, -2.872, 11.399], [-4.276, -10.545, 11.402], [-4.276, 0.966, 11.4], [-8.548, 0.966, 11.407], [-4.277, -4.786, 12.926], [-8.556, -4.783, 12.939], [-4.277, -0.953, 12.94], [-8.552, -0.961, 12.936], [-4.278, -8.626, 12.939], [-8.549, -8.623, 12.964], [-8.551, 2.881, 12.97], [-6.4, -6.662, 13.703], [-10.684, -6.685, 13.728], [-6.411, -2.898, 13.721], [-10.702, -2.848, 13.716], [-2.142, 0.962, 13.716], [-6.415, 0.945, 13.723], [-2.148, -2.915, 13.712], [-4.195, -1.594, 16.042], [-9.012, 1.989, 16.189], [-5.676, 1.316, 16.75], [-5.917, -4.714, 16.422], [-2.613, -4.834, 16.428], [-7.86, -1.258, 16.109], [-8.14, -7.666, 16.142], [-4.36, -7.898, 16.031], [-9.213, -4.37, 16.157], [-6.45, -10.464, 16.834], [-11.488, -6.944, 16.759], [-5.558, -0.785, 19.102], [-2.134, -1.144, 19.131], [-7.272, 2.502, 19.243], [-7.521, -3.402, 19.062], [-4.065, -3.832, 19.087], [-9.034, -0.33, 19.033], [-9.43, -6.127, 19.108], [-6.006, -6.618, 19.006], [-10.996, -3.098, 19.03], [-8.038, -9.235, 19.249], [-4.485, -9.553, 19.237], [-4.077, -1.606, 21.832], [-9.13, 1.878, 21.832], [-5.632, 1.53, 21.832], [-6.021, -4.394, 21.832], [-2.523, -4.742, 21.832], [-7.575, -1.258, 21.832], [-7.964, -7.182, 21.832], [-4.466, -7.53, 21.832], [-9.518, -4.046, 21.832], [-6.409, -10.318, 21.832], [-11.462, -6.833, 21.832], [-5.762, -0.445, 24.59], [-2.264, -0.793, 24.59], [-7.316, 2.691, 24.59], [-7.705, -3.232, 24.59], [-4.207, -3.581, 24.59], [-9.259, -0.096, 24.59], [-9.648, -6.02, 24.59], [-6.15, -6.369, 24.59], [-11.202, -2.884, 24.59], [-8.093, -9.156, 24.59], [-4.596, -9.505, 24.59]]}, "work_of_adhesion_is_capped": "The calculated work to part is larger than the metal's own work of cohesion, so the work of adhesion is the latter. The work to part is the interface's, and a margin of under about 0.1 J/m² doesn't settle which would break first.", "run_times": ["search of a film's placings with PET-MAD (100 atoms): 59 s on 16 vCPUs (AMD EPYC).", "r²SCAN+rVV10 relaxation of a slab, 5 runs (44 to 100 atoms): 41 to 548 s each on 16 vCPUs (Intel Xeon)."]}